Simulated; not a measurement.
{"material": "AlN with B on 25% of the cation sites, stress-free", "series": ["AlN with 12 X on cation sites, in a cell of 48 formula units, stress-free: the element X changes", "AlN with n B on cation sites, in a cell of 48 formula units, stress-free: the number n changes", "AlN with 12 B on cation sites, in a cell of 48 formula units, stress-free: the dopants' arrangement changes"], "method": "Plane-wave PAW DFT in our DFT code, with static nuclei, in a neutral periodic cell of 48 formula units, Al36B12N48. Structures were searched with the learned potential PET-MAD, which also proposed the steps, and relaxed on r²SCAN+rVV10's forces at the k-point (¼, ¼, ¼). Values in r²SCAN, PBEsol and LDA are each relaxed again in that functional, on its own lattice, and HSE06's are single points on the r²SCAN+rVV10 structures. Energies, gaps and charges are taken on four k-points that include Γ, after a search for lower electronic states, which also tries spin in the main method, and in the others if the gap is narrow. A gap is between the last filled and the first empty level there, a defect's included. The smooth cutoff is centred at 570 eV, or 510 eV in HSE06. The cell's size and c/a are free, and it keeps its hexagonal shape. The cations are in one fixed quasi-random arrangement. Coordinations are Hoppe's effective ones, with their weighted bond lengths. The dopants' and vacancies' sites aren't searched again in the reversed state, so it can differ in energy. Uniform reversal is a climbing elastic band on which the columns of atoms along c are held in step. The atoms are otherwise free. A barrier is its top over the starting state. That top wasn't tested for a second unstable direction, so a lower way may lie beside it. The polarisation is half the charge that a reversal moves along c, by Berry phases. Those phases, and the images' and the reversed state's energies, are at (¼, ¼, ¼). The steepest slope is the field along c at which the band's own path would run downhill throughout. Nothing is relaxed in a field, so it only estimates the intrinsic coercive field. Real films switch by nuclei and moving walls, at lower fields. The free path holds no atoms, and its barrier depends on the cell's size. It was searched with PET-MAD, on which its way between the saddles rests. The other methods have only the saddle that is highest in the main one.", "known_errors": ["The checks against measurements give mean differences, for r²SCAN+rVV10 unless another method is named. Our marks were set beforehand. A value's is in brackets, and changes between compositions or stresses have to be within 50% of their size, with 80% going the right way.", "The polarisation, against the remanent one of AlScN, AlBN, AlYN, AlGdN, GaScN and ZnMgO films: 7% off on 15 values (mark 10%); the changes are 37% off; 6 of 6 go the right way. This met our marks.", "The steepest slope of a uniform reversal's energy against its polarisation, in stress-free cells, against alloy films' coercive fields: 4.0 times as large on 9 values (mark 50%). This missed our marks. In clamped AlScN it's 6 times. Films switch by nuclei and moving walls.", "That slope's relative changes, against those of coercive fields: the changes are 39% off; 12 of 14 go the right way. This met our marks.", "Barriers have no measured values. Other dopants weren't checked, nor the effects of vacancies.", "VASP's r²SCAN+rVV10 differs by 1% on 6 barriers (of 228 meV per formula unit on average).", "In undoped crystals, on 24 barriers (of 409 meV per formula unit on average), the differences from the RPA are 3% for r²SCAN+rVV10, 4% for r²SCAN, 8% for PBEsol, 4% for LDA and 2% for HSE06.", "The free path is searched twice, the second time harder, and the lower sound one is kept. ", "Our DFT code warns that the Berry phases' mesh is coarse, but 2×2×4 k-points changed 7 polarisations by 0.2% at most.", "Another quasi-random arrangement of the dopants changed 12 uniform barriers by 4% on average, and 19 meV per formula unit at most."], "starting_state": {"r²SCAN+rVV10": {"a_A": 2.973, "c_A": 4.8, "c_over_a": 1.615, "mean_u": 0.3849, "least_and_most_buckling_of_a_column_A": [0.03, 0.76], "volume_per_cation_site_A3": 18.37, "by_element": {"Al": {"coordination": 4.0, "bond_A": 1.872, "bader_charge_e": 2.5}, "B": {"coordination": 3.8, "bond_A": 1.63, "bader_charge_e": 2.21}, "N": {"coordination": 3.5, "bond_A": 1.771, "bader_charge_e": -2.43}}}, "gap_eV": {"r²SCAN+rVV10": 4.44, "HSE06": 5.19}}, "uniform_reversal": {"by the layered hexagonal structure": {"motion": "Each buckled layer flattens, and buckles the other way.", "barrier_meV_per_formula_unit": {"r²SCAN+rVV10": 300.6, "r²SCAN": 299.5, "PBEsol": 287.3, "LDA": 297.2, "HSE06": 303.4}, "polarisation_uC_per_cm2": {"r²SCAN+rVV10": 145.0, "r²SCAN": 144.8, "PBEsol": 144.1, "LDA": 146.5}, "steepest_slope_as_a_field_there_and_back_MV_per_cm": {"r²SCAN+rVV10": [29.7, 32.5], "r²SCAN": [29.2, 32.6], "PBEsol": [28.8, 31.5], "LDA": [30.0, 32.9]}, "reversed_state's_energy_meV_per_formula_unit": {"r²SCAN+rVV10": -2.3, "r²SCAN": -2.1, "PBEsol": -2.8, "LDA": -3.7}, "r²SCAN+rVV10": {"anions'_mean_travel_against_the_cations_A": 1.121, "effective_charge_of_an_anion_over_that_travel_e": -2.97, "images": {"charge_switched_uC_per_cm2": [0.0, 2.1, 12.4, 33.4, 65.9, 107.6, 150.0, 188.1, 222.4, 251.5, 273.1, 285.1, 290.1], "energy_meV_per_formula_unit": [0.0, 5.4, 31.0, 99.5, 198.7, 277.0, 301.2, 279.6, 215.8, 123.6, 43.1, 6.0, -2.3], "largest_force_left_eV_per_A": 0.07}}, "top": {"r²SCAN+rVV10": {"a_A": 3.057, "c_A": 4.581, "c_over_a": 1.499, "mean_u": 0.5059, "least_and_most_buckling_of_a_column_A": [-0.26, 0.0], "volume_per_cation_site_A3": 18.53, "by_element": {"Al": {"coordination": 3.8, "bond_A": 1.878, "bader_charge_e": 2.51}, "B": {"coordination": 2.9, "bond_A": 1.518, "bader_charge_e": 2.25}, "N": {"coordination": 2.7, "bond_A": 1.692, "bader_charge_e": -2.45}}}, "gap_eV": {"r²SCAN+rVV10": 3.62, "HSE06": 4.36}}}}, "lowest_free_path_found": {"search": "PET-MAD relaxed 10 paths, towards 1 reversed state. The one that was kept, by its r²SCAN+rVV10 top, began as the route by the layered hexagonal structure, taken by single columns. It has 21 high summits in PET-MAD, of which r²SCAN+rVV10 refined 1.", "barrier_meV_per_formula_unit": {"r²SCAN+rVV10": 64.2, "r²SCAN": 59.4, "PBEsol": 64.9, "LDA": 69.8, "HSE06": 60.2}, "r²SCAN+rVV10": {"barrier_eV_per_cell": 3.08, "barrier_over_the_lowest_uniform_one": 0.21, "columns_at_the_top": {"under a fifth of the way": 15, "on their way": 2, "over four fifths of the way": 7}}, "top": {"r²SCAN+rVV10": {"a_A": 2.987, "c_A": 4.877, "c_over_a": 1.633, "mean_u": 0.4658, "least_and_most_buckling_of_a_column_A": [-0.9, 0.74], "volume_per_cation_site_A3": 18.85, "by_element": {"Al": {"coordination": 3.9, "bond_A": 1.871, "bader_charge_e": 2.5}, "B": {"coordination": 3.7, "bond_A": 1.604, "bader_charge_e": 2.23}, "N": {"coordination": 3.3, "bond_A": 1.756, "bader_charge_e": -2.43}}}, "gap_eV": {"r²SCAN+rVV10": 4.28, "HSE06": 5.05}}}, "changes": {"from": "AlN, stress-free", "the barrier to uniform reversal by the layered hexagonal structure, in meV per formula unit": {"r²SCAN+rVV10": 74.4, "r²SCAN": 64.7, "PBEsol": 92.8, "LDA": 103.1, "HSE06": 79.8, "methods_agree_on_the_sign": "yes"}, "the barrier on the lowest free path found, in meV per formula unit": {"r²SCAN+rVV10": -30.8, "r²SCAN": -32.0, "PBEsol": -27.6, "LDA": -26.2, "HSE06": -31.8, "methods_agree_on_the_sign": "yes"}, "the polarisation that reverses by the layered hexagonal structure, in μC/cm²": {"r²SCAN+rVV10": 10.0, "r²SCAN": 10.1, "PBEsol": 10.3, "LDA": 10.5, "methods_agree_on_the_sign": "yes"}}, "r²SCAN+rVV10_structure_at_the_top_by_the_layered_hexagonal_structure": {"cell_A": [[9.17, 0.0, 0.0], [0.0, 10.588, 0.0], [0.0, 0.0, 9.163]], "fractional_positions": {"Al": "0.9837 0.9918 0.9746; 0.1867 0.2450 0.9919; 0.9942 0.1723 0.2104; 0.1669 0.4244 0.2095; 0.0147 0.9979 0.4633; 0.1800 0.2444 0.4456; 0.0153 0.1617 0.7291; 0.1902 0.4175 0.7244; 0.0028 0.5004 0.9569; 0.9983 0.6631 0.2303; 0.1733 0.8999 0.1739; 0.0101 0.4976 0.4833; 0.1841 0.7475 0.4688; 0.0150 0.6710 0.7127; 0.1798 0.9121 0.7627; 0.3467 0.1547 0.2139; 0.5045 0.4237 0.2221; 0.4843 0.2538 0.4635; 0.3401 0.5076 0.9663; 0.4804 0.7608 0.9591; 0.4990 0.9072 0.2204; 0.4860 0.7418 0.4812; 0.4829 0.9273 0.7125; 0.8290 0.2482 0.9512; 0.6694 0.1784 0.2475; 0.6542 0.0028 0.4710; 0.8386 0.2562 0.4915; 0.6499 0.1736 0.7019; 0.8304 0.4164 0.7209; 0.6577 0.4912 0.9543; 0.8204 0.7540 0.9590; 0.8209 0.9119 0.2370; 0.6533 0.4983 0.4880; 0.8286 0.7447 0.4856; 0.6486 0.6621 0.7253; 0.8285 0.9208 0.7033", "B": "0.1555 0.7391 0.9724; 0.3882 0.0334 0.9659; 0.5121 0.2457 0.9907; 0.3261 0.9944 0.4638; 0.3343 0.1825 0.7312; 0.4845 0.4195 0.7218; 0.3392 0.6609 0.2248; 0.3370 0.5002 0.4432; 0.3360 0.6667 0.7149; 0.6579 0.0110 0.9680; 0.8333 0.4278 0.2198; 0.6695 0.6548 0.2188", "N": "0.9989 0.9916 0.2143; 0.1747 0.2492 0.2159; 0.0044 0.1698 0.4655; 0.1951 0.4210 0.4624; 0.0062 0.9923 0.7266; 0.1931 0.2433 0.7251; 0.0067 0.1647 0.9771; 0.1717 0.4148 0.9767; 0.9780 0.4891 0.2243; 0.1963 0.7355 0.2466; 0.0020 0.6692 0.4635; 0.1927 0.9247 0.4735; 0.0154 0.4994 0.7187; 0.1954 0.7411 0.6953; 0.0099 0.6724 0.9827; 0.1372 0.8782 0.9673; 0.3364 0.9902 0.1564; 0.4991 0.2548 0.2523; 0.3341 0.1331 0.4531; 0.4756 0.4296 0.4474; 0.3360 0.0357 0.7838; 0.4686 0.2678 0.7026; 0.3767 0.1738 0.9973; 0.5056 0.3877 0.0006; 0.3350 0.5232 0.2102; 0.5064 0.7244 0.2196; 0.3356 0.6341 0.4784; 0.4664 0.9183 0.4698; 0.3584 0.5106 0.7554; 0.4685 0.7511 0.7230; 0.3009 0.6831 0.9675; 0.5185 0.9424 0.9650; 0.6586 0.0057 0.2569; 0.8296 0.2834 0.2187; 0.6651 0.1792 0.4806; 0.8321 0.4246 0.5080; 0.6556 0.0015 0.6870; 0.8363 0.2401 0.7271; 0.6509 0.1600 0.9706; 0.8327 0.4197 0.9377; 0.6891 0.5115 0.2236; 0.8027 0.7368 0.2162; 0.6588 0.6676 0.5092; 0.8371 0.9150 0.4715; 0.6311 0.4771 0.7211; 0.8357 0.7476 0.7310; 0.6471 0.6631 0.9403; 0.7941 0.9347 0.9719"}}, "run_times": ["one route's r²SCAN+rVV10 relaxations and elastic bands in our DFT code, with starts and steps from PET-MAD (96 atoms): 1,141 s on 4 vCPUs (AMD EPYC).", "a search for paths with PET-MAD, and its r²SCAN+rVV10 saddles in our DFT code (96 atoms): 3,010 s on 8 vCPUs (AMD EPYC).", "a search for paths with PET-MAD, and its r²SCAN+rVV10 saddles in our DFT code (96 atoms): 5,103 s on 16 vCPUs (AMD EPYC).", "r²SCAN+rVV10 single points in our DFT code, with a search for lower electronic states and Bader charges (96 atoms): 194 s on 16 vCPUs (AMD EPYC).", "the phases, bands and saddle relaxed again in r²SCAN, in our DFT code, with steps from PET-MAD (96 atoms): 500 s on 8 vCPUs (AMD EPYC).", "r²SCAN single points in our DFT code, with a search for lower electronic states (96 atoms): 43 s on 16 vCPUs (AMD EPYC).", "the phases, bands and saddle relaxed again in PBEsol, in our DFT code, with steps from PET-MAD (96 atoms): 334 s on 8 vCPUs (AMD EPYC).", "PBEsol single points in our DFT code, with a search for lower electronic states (96 atoms): 27 s on 16 vCPUs (AMD EPYC).", "the phases, bands and saddle relaxed again in LDA, in our DFT code, with steps from PET-MAD (96 atoms): 510 s on 8 vCPUs (AMD EPYC).", "LDA single points in our DFT code, with a search for lower electronic states (96 atoms): 30 s on 16 vCPUs (AMD EPYC).", "HSE06 single points in our DFT code, with a search for lower electronic states (96 atoms): 24 s on one H200.", "r²SCAN+rVV10 single points in our DFT code, with a search for lower electronic states and Berry phases (96 atoms): 73 s on 8 vCPUs (AMD EPYC).", "r²SCAN single points in our DFT code, with a search for lower electronic states and Berry phases (96 atoms): 80 s on 16 vCPUs (AMD EPYC).", "PBEsol single points in our DFT code, with a search for lower electronic states and Berry phases (96 atoms): 58 s on 16 vCPUs (AMD EPYC).", "LDA single points in our DFT code, with a search for lower electronic states and Berry phases (96 atoms): 36 s on 16 vCPUs (AMD EPYC)."]}